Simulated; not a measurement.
{"formula": "Zn2HfO4", "space_group": "C2/m", "property": "relaxed structure and formation energy", "method": {"name": "r²SCAN", "program": "dft", "known_error": "On oxides and halides in our tests, it missed measured formation enthalpies by 0.07 eV per atom and volumes by 1% on average. Its competing phases and elements may have used any of our builds. Put on one zero, their energies agreed within 0.13 meV per atom in nine of ten, but about one magnetic run in fifty ended in another state."}, "notes": ["A learned potential took the relaxation's first steps, and DFT finished it. No distortion of lower symmetry was looked for, except any that an order of spins or orbitals brings, so the crystal may be unstable against one.", "The values with spin–orbit coupling rest on a further run, with no atom moved. All the others leave it out.", "The hull is built from a list of measured and predicted phases of these elements, in the same method. Most of those were relaxed by a learned potential and then loosely by DFT, which in a few left the potential's cell as it was.", "In our tests the cohesive energies of 22 transition metals missed by 0.4 eV per atom on average, and a compound carries its elements' errors in proportion.", "A label such as O1 counts that element's sites, in the structure's order.", "The formation energy is relative to hcp Zn, hcp Hf and O₂ molecules.", "Our list of phases has no other structure of this formula, so none was compared.", "The gap in r²SCAN is typically 20 to 30% too narrow, by our tests."], "structure": {"cell": {"a": 11.036, "b": 3.248, "c": 5.208, "beta": 107.43}, "sites": [["Zn", "4i", 0.3345, 0, 0.4068], ["Hf", "2a", 0, 0, 0], ["O", "4i", 0.1448, 0, 0.3671], ["O", "4i", 0.4151, 0, 0.1344]], "relaxed_in": "r²SCAN", "before_relaxation": {"source": "a calculated one from the Alexandria database", "space_group": "C2/m", "cell": {"a": 11.251, "b": 3.271, "c": 5.247, "beta": 106.99}, "sites": [["Zn", "4i", 0.3363, 0, 0.4115], ["Hf", "2a", 0, 0, 0], ["O", "4i", 0.1461, 0, 0.3586], ["O", "4i", 0.4196, 0, 0.1411]]}}, "values": {"formation_energy_eV_per_atom": -2.496, "energy_above_hull_meV_per_atom": 68, "cohesive_energy_eV_per_atom": 5.45, "band_gap_eV": 3.32, "gap_is_direct": true, "least_direct_gap_eV": 3.32, "density_g_per_cm3": 6.96, "volume_Å3_per_atom": 12.72, "magnetic_order": "none", "formation_energy_with_spin_orbit_eV_per_atom": -2.494, "band_gap_with_spin_orbit_eV": 3.32, "least_direct_gap_with_spin_orbit_eV": 3.32, "dimensions_of_bonding": 3, "is_polar": false, "nearest_neighbours_Å": {"Zn–O": 1.89, "Hf–O": 2.09}, "neighbours": {"Zn": "4 O (1 at 1.89, 2 at 1.98 and 1 at 2.04 Å) [ZnO₄, with angles of 90, 110, 117 and 129°]", "Hf": "6 O (2 at 2.09 and 4 at 2.10 Å) [HfO₆ octahedron, angles 78 to 102°]", "O1": "3 Zn (2 at 1.98 and 1 at 2.04 Å) and 1 Hf at 2.09 Å", "O2": "1 Zn at 1.89 Å and 2 Hf at 2.10 Å"}, "shortest_distances_of_other_pairs_Å": {"Zn–Zn": 2.85, "Hf–Hf": 3.25, "Zn–Hf": 3.48}, "lowest_mixture_of_other_formulas": [{"formula": "ZnO", "space_group": "P6_3mc", "share_of_atoms": 0.571, "formation_energy_eV_per_atom": -1.636, "structure_is_from": "the Materials Project"}, {"formula": "HfO2", "space_group": "P2_1/c", "share_of_atoms": 0.429, "formation_energy_eV_per_atom": -3.802, "structure_is_from": "the Materials Project"}], "energy_above_that_mixture_meV_per_atom": 68}, "notes_on_the_results": {"notes": ["Through its 4 O, Zn shares edges with 2 Zn, and corners with 2 Zn (Zn–O–Zn 110°) and 5 Hf. Through its 6 O, Hf shares edges with 2 Hf, and corners with 10 Zn.", "No moments survive from a start with parallel spins.", "The band gap is direct, at Γ."]}, "run_times": {"relaxation_and_ground_state": ["The learned potential PET-MAD, first guess at the structure, which DFT may not use (7 atoms): 17 s on 4 vCPUs (Intel Xeon).", "r²SCAN single point, 3 runs (7 atoms): from 6 s (72 k-points) to 37 s (432 k-points) on 4 vCPUs, summing to 50 s.", "r²SCAN relaxation (7 atoms, 120 k-points, 6 steps): 8 s on 4 vCPUs (Intel Xeon 6975P-C).", "r²SCAN single point with band energies, 2 runs (7 atoms, 120 k-points): 7 s (bands at 5 k-points) and 10 s (bands at 196 k-points) on 4 vCPUs (Intel Xeon).", "r²SCAN+SOC single point with band energies (7 atoms, 72 k-points, bands at 10 k-points): 38 s on 4 vCPUs (AMD EPYC 7571).", "Together these used 8.7 vCPU-minutes."]}}